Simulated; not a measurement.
{"formula": "RbLiZn2O3", "space_group": "P4_2/mnm", "property": "quasiparticle band gap", "method": {"name": "G₀W₀ from r²SCAN with the DFT code's correction for the incomplete basis and the self-energy's off-diagonal terms, without phonons or spin–orbit coupling, but for the values that name the coupling", "program": "The DFT code, with the basis correction and the off-diagonal terms from", "known_error": "In our tests on 8 compounds of Zn, G₀W₀ from r²SCAN with the basis correction and the self-energy's diagonal alone missed 4 measured band gaps by 0.3 eV on average (by 11% in the median) and by 0.6 at worst, and was too wide in 3 and too narrow in 1. It lay from 0.13 eV below to 1.20 eV above the 4 measured optical gaps, which excitons can lower, and differed from them by 18% in the median. Spin–orbit coupling was included in those tests. This record also has the off-diagonal terms, which usually narrow the gaps of Zn's oxides. With them and with spin–orbit coupling, in 3 compounds of Zn, G₀W₀ from r²SCAN missed 3 measured band gaps by 0.2 eV on average (by 9% in the median) and by 0.3 at worst, and was too wide in 2 and too narrow in 1."}, "notes": ["For the gap with spin–orbit coupling, each band edge is moved as the coupling moves it in r²SCAN.", "Excitons absorb light below this gap: by some tens of meV in a covalent semiconductor, by up to several tenths of an eV in an oxide, and by 1 to 4 eV where molecular ions or separate groups, such as NO₂⁻ or VO₄³⁻, hold them.", "Coordinates of k are in the reciprocal axes of the conventional cell."], "caution": "Some of these results are doubtful; see the notes after them.", "values": {"band_gap_eV": 4.55, "gap_type": "direct, or nearly so", "valence_top_at": "Γ", "conduction_bottom_at": "Γ", "least_direct_gap_eV": 4.55, "numerical_error_eV": 0.25, "quasiparticle_weight_at_valence_top": 0.77, "quasiparticle_weight_at_conduction_bottom": 0.83, "gap_between_the_same_states_in_r²SCAN_eV": 2.53, "gap_between_the_same_states_with_bare_exchange_eV": 12.2, "band_gap_with_spin_orbit_eV": 4.55, "least_direct_gap_with_spin_orbit_eV": 4.55}, "structure": {"cell": {"a": 10.308, "c": 3.419}, "sites": [["Rb", "4f", 0.1095, 0.1095, 0], ["Li", "4g", 0.2015, 0.7985, 0], ["Zn", "8i", 0.1718, 0.4271, 0], ["O", "4f", 0.3583, 0.3583, 0], ["O", "8i", 0.1545, 0.6143, 0]], "relaxed_in": "r²SCAN", "starting_structure": "a measured one from the Crystallography Open Database"}, "ground_state": {"method": "r²SCAN", "program": "dft", "energy_above_hull_meV_per_atom": 0, "band_gap_eV": 2.53, "magnetic_order": "none"}, "notes_on_the_results": {"notes": ["Other k-points, in another valley or along a flat band, lie so near an edge in energy that whether the gap is direct is too close to tell. Taken at face value, the valence band is 0.04 eV lower at a point near k = (0.33, 0.17, 0.06) than at Γ.", "On 12 k-points, with the screening and the empty bands cut off at 100 eV, G₀W₀'s gap is an unconverged 4.05 eV between the two states that form the edges with the basis correction, but before the bands mix. Extrapolating the mesh, from 6 and 12 points, changes that by +0.03 eV. The DFT code's own correction for the incomplete basis, taken from two further runs on that finer mesh, one without it and one with it and with the program's own choice of bands and screening cutoff, changes it by +0.55 eV. The self-energy's off-diagonal terms, which let the bands mix, are from one more run on that mesh, and change the gap by −0.08 eV. The numerical error is about ±0.25 eV, mostly from the basis. The basis's share of that error isn't measured for this crystal, but is taken as 40% of the correction, and at least 0.25 eV. That of the mixing isn't estimated, and is left out.", "Where r²SCAN mixes Zn's filled 3d levels into the valence top, the off-diagonal terms can undo part of that and raise the top, though no second code has checked by how much.", "The weights Z, the gaps between the same states and any remark on the bands' order are for the states before they mix.", "The compact d levels of Zn converge very slowly with the basis in GW, so where they form a band edge, the gap rests on the DFT code's correction for that basis, and may be off by a few tenths of an eV. Its accuracy isn't established for Zn, where the error may be larger.", "Spin–orbit coupling changes r²SCAN's gap by under 0.02 eV.", "The quasiparticle equation is linearised, but for the off-diagonal terms' effect, which is the difference between its roots with and without them. The weights Z are from the runs without the basis correction.", "The DFT code gives the quasiparticle levels and their correction for the basis, and our own scripts extrapolate them in k-points and interpolate them onto a denser mesh of k-points."]}, "run_times": {"this_property": ["G₀W₀@r²SCAN quasiparticle energies with their ground state (28 atoms, 6 k-points, 933 bands, 100 eV screening cutoff): 86 s on 4 vCPUs (Intel Xeon).", "G₀W₀@r²SCAN quasiparticle energies with their ground state (28 atoms, 12 k-points, 933 bands, 100 eV screening cutoff): 62 s on 16 vCPUs (Intel Xeon).", "r²SCAN single point with band energies (28 atoms, 32 k-points, bands at 4 k-points): 25 s on 4 vCPUs (Intel Xeon).", "G₀W₀@r²SCAN quasiparticle energies without the basis correction, with their ground state (28 atoms, 12 k-points, 933 bands, 100 eV screening cutoff): 5.1 min on 4 vCPUs (Intel Xeon).", "G₀W₀@r²SCAN quasiparticle energies with the basis correction, with their ground state (28 atoms, 12 k-points, 585 bands, 101 eV screening cutoff): 5.0 min on 4 vCPUs (Intel Xeon).", "G₀W₀@r²SCAN quasiparticle energies with the basis correction and off-diagonal terms, with their ground state (28 atoms, 12 k-points, 585 bands, 101 eV screening cutoff): 2.1 min on 4 vCPUs (Intel Xeon).", "r²SCAN+SOC single point with band energies (28 atoms, 32 k-points, with a search for the band edges over many further k-points): 41 s on 16 vCPUs (Intel Xeon).", "Together these used 84 vCPU-minutes."]}}